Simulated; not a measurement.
{"formula": "Rb3Pa3TiS8", "space_group": "R-3m", "property": "effective masses", "method": {"name": "r²SCAN+rVV10 without spin–orbit coupling or phonons, as the bare bands' conductivity masses, averaged over each edge's carriers at 300 K", "program": "The DFT code and BoltzTraP2 26.3.1", "known_error": "Our tests don't cover masses that fail their checks, or that are from a gap under 0.1 eV."}, "notes": ["Carrier masses, by BoltzTraP2 on the DFT code's bands in r²SCAN+rVV10 without spin–orbit coupling, whose gap is 0.09 eV. They are averaged over the carriers in all of a band edge's valleys at 300 K, with one relaxation time. The figures in these notes are only a guide, and aren't given as values.", "Values are capped at 50 mₑ. A heavier mass is only rough, and the interpolation's noise can make it far too light.", "In reality an actinide's 5f bands are much changed by spin–orbit coupling and by correlation, which are left out, so the figures for any edge that is made of them are only a rough guide.", "The remaining notes are on the crystal's structure and ground state.", "Few compounds of Pa have been made, so a missing competing phase is likelier than usual.", "A partly filled 5f shell has several states in r²SCAN, and a calculation can end in one that is up to 0.1 eV per atom above the lowest, with another gap and another ranking of the magnetic orders.", "r²SCAN puts the filled 5f levels of protactinium too high and the empty ones too low, so the real gap may be much wider than r²SCAN's.", "The ground state's two gaps alone don't show whether spin–orbit coupling has inverted the bands.", "r²SCAN+rVV10 can choose the wrong magnetic order, or give one to a crystal that really has none."], "caution": "Some of these results are doubtful; see the notes after them.", "structure": {"cell": {"a": 7.867, "c": 23.523}, "sites": [["Rb", "9d", 0.5, 0, 0.5], ["Pa", "9e", 0.5, 0, 0], ["Ti", "3a", 0, 0, 0], ["S", "6c", 0, 0, 0.2659], ["S", "18h", 0.1598, 0.8402, 0.0622]], "relaxed_in": "r²SCAN+rVV10", "starting_structure": "a calculated one from the Alexandria database"}, "values": {"electron_mass_mₑ": null, "hole_mass_mₑ": null}, "ground_state": {"method": "r²SCAN+rVV10", "program": "dft", "energy_above_hull_meV_per_atom": 78, "magnetic_order": "antiferromagnetic", "kind_of_order_is_decided_in_this_method": false}, "notes_on_the_results": {"notes": ["Electrons: 2.39 mₑ in the ab plane and 410 along c, with a harmonic mean of 3.57. Their density-of-states mass, with all bands and valleys, is 6.86 mₑ. At the edge's own wavevector, the next band of its spin lies 0.11 eV higher. Among the states within 0.1 eV of the edge, that vertical distance falls to zero.", "Holes: 5.13 mₑ in the ab plane and over 11000 along c, with a harmonic mean of 7.69. Their density-of-states mass, with all bands and valleys, is 8.99 mₑ. At the edge's own wavevector, the next band of its spin lies 0.08 eV lower. Among the states within 0.1 eV of the edge, that vertical distance falls to zero.", "The magnetic cell is twice as large as the crystal's primitive cell. That folds the bands, so the next band can be the same one, brought from another wavevector.", "With a gap under 0.1 eV the masses are unsure, since a slight error in the levels could close it, or change a light mass greatly.", "The remaining notes are on the crystal's structure and ground state.", "The ground state's moments on protactinium are the spins alone, without the orbital moments that spin–orbit coupling brings. The real moments on protactinium, and their order, may be quite different, or they may vanish.", "The magnetic order is undecided, since the lowest states are too close to rank with confidence.", "The Ti ions lie on a symmetry axis and, by a rough count from the net moment, may have their d level partly filled, and no run started from a Jahn–Teller distortion that alternates from ion to ion. So r²SCAN+rVV10 could have missed a gap that needs such a distortion, or an order of the orbitals or charges."]}, "run_times": {"this_property": ["r²SCAN+rVV10 single point with band energies, 6 runs (30 atoms, 128 k-points, spin-polarised): from 16 s (bands at 2 k-points) to 7.7 min (bands at 320 k-points) on 16 vCPUs, summing to 23 min.", "BoltzTraP2, band interpolation and Boltzmann transport (30 atoms, 20 bands, 165 irreducible k-points): 4 s on 4 vCPUs (Intel Xeon).", "Together these used 6.1 vCPU-hours."]}}